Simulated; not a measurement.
{"formula": "Ag3TiF8", "space_group": "C222", "property": "band gap", "method": {"name": "HSE06, without phonons or spin–orbit coupling", "program": "dft", "known_error": "In our tests HSE06 and r²SCAN disagreed on which magnets are half-metals, as on Co₂MnSi and Co₂FeSi, and we have no test of one spin's gap against measurement."}, "notes": ["HSE06 exaggerates a metal's splitting of the spins, and can make a half-metal of one that really has no such gap, or no moments.", "The calculation keeps the crystal's symmetry, so it could miss a gap that needs orbitals or charges to order, or atoms to pair.", "The remaining notes are on the crystal's structure and ground state.", "Without a U, r²SCAN can turn an insulating oxide or halide with moments into a metal.", "r²SCAN can give a metal moments that are too large, or that the real one lacks, and can choose the wrong order."], "caution": "The crystal's structure or ground state is in some doubt; see the notes after the results.", "structure": {"cell": {"a": 5.474, "b": 11.007, "c": 6.851}, "sites": [["Ag", "2a", 0, 0, 0], ["Ag", "4k", 0.25, 0.25, 0.7582], ["Ti", "2d", 0, 0, 0.5], ["F", "4g", 0, 0.1952, 0], ["F", "4h", 0, 0.1745, 0.5], ["F", "8l", 0.235, 0.0158, 0.6943]], "relaxed_in": "r²SCAN", "starting_structure": "a calculated one from the Alexandria database"}, "values": {"band_gap_eV": 0.0, "gap_of_one_spin_eV": 4.01, "sizes_of_the_largest_moments_within_atomic_spheres_μB": {"Ag": 0.27, "F": 0.13}}, "ground_state": {"method": "r²SCAN", "program": "dft", "energy_above_hull_meV_per_atom": 73, "band_gap_eV": 0.0, "magnetic_order": "ferromagnetic", "kind_of_order_is_decided_in_this_method": false}, "notes_on_the_results": {"notes": ["It is a half-metal in HSE06: the majority spin has a gap of 4.01 eV, with the Fermi level about 0.7 eV above the gap's lower edge.", "In r²SCAN it is a half-metal too.", "The remaining notes are on the crystal's structure and ground state.", "The magnetic order is undecided, since the lowest states are too close to rank with confidence.", "The ground state's Fermi level lies about 0.4 eV below a gap of about 1.9 eV, with 1 hole between them for every 12 atoms."]}, "run_times": {"this_property": ["HSE06 single point with band energies, 2 runs (12 atoms, 90 k-points, bands at 10 k-points, spin-polarised): 7.3 to 12 min each on 16 vCPUs (AMD EPYC).", "PBEsol+U single point, 2 runs (12 atoms, 3×3×3 k-mesh, spin-polarised): 13 s each on 4 vCPUs (AMD EPYC).", "PBEsol+U search for the lowest filling of the orbitals (12 atoms, 3×3×3 k-mesh, spin-polarised, light settings): 14 s on 4 vCPUs (AMD EPYC).", "Together these used 5.1 vCPU-hours."]}}